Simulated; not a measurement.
{"material": "amorphous C₄₃B₃₈Si₁₉ at 2.527 g/cm³", "nominal_atomic_percent": {"B": 38.0, "C": 43.0, "Si": 19.0}, "how_its_cells_were_made": "Learned potentials (NEPs) cooled 6 melts of about 100 atoms (starting temperature 3200 to 3600 K) at 7 to 30 K/ps, at the stated density. Of several coolings of each, the amorphous one of lowest energy was annealed by the learned potential PET-MAD. The amorphous ones were 6 from the NEP fitted to PBEsol. VASP, in r²SCAN+rVV10 without spin, then relaxed each glass's atoms at 0 K. Springs hindered gas molecules from forming while it was hot. The density is an input. So fast a quench leaves far more dangling bonds than a real film has, and the composition may really crystallise or unmix.", "cell": "Number 1 of 6. One cell's values scatter about the glass's.", "atoms_in_the_cell": {"B": 38, "C": 43, "Si": 19}, "structure": {"method": "A learned potential's quench, last relaxed in r²SCAN+rVV10 by our DFT code.", "cubic_cell_side_angstrom": 9.865, "positions_angstrom": {"B": [[8.7, 8.44, 6.36], [8.4, 0.79, 8.12], [6.37, 1.5, 3.77], [3.52, 7.18, 6.17], [0.34, 9.22, 3.19], [4.1, 4.59, 5.39], [1.84, 0.98, 4.68], [1.51, 2.95, 1.83], [5.75, 7.33, 8.0], [3.18, 6.79, 8.62], [7.51, 6.14, 4.79], [3.99, 8.7, 6.92], [4.89, 2.28, 1.52], [4.9, 7.5, 0.41], [6.67, 9.46, 9.44], [6.72, 7.45, 6.56], [2.55, 9.86, 2.27], [7.53, 6.88, 9.31], [1.44, 4.91, 3.1], [9.21, 5.27, 4.36], [1.05, 3.73, 7.07], [3.11, 4.68, 6.74], [9.24, 0.37, 5.5], [0.84, 6.68, 2.52], [9.13, 8.84, 8.48], [6.85, 4.54, 0.36], [8.6, 5.37, 7.12], [9.58, 1.03, 2.94], [6.19, 5.02, 7.62], [4.73, 5.15, 9.25], [0.79, 2.2, 3.5], [2.05, 5.66, 0.12], [8.18, 3.36, 5.16], [5.48, 5.76, 4.89], [5.91, 3.17, 5.84], [1.5, 8.3, 0.73], [6.42, 6.73, 2.24], [4.34, 0.28, 4.21]], "C": [[5.9, 0.23, 4.58], [3.86, 9.27, 2.98], [1.87, 3.4, 3.15], [7.49, 3.58, 1.46], [7.23, 6.29, 7.75], [5.45, 1.99, 6.87], [0.1, 8.11, 7.25], [5.23, 9.03, 0.19], [8.42, 4.99, 5.56], [2.18, 9.72, 0.73], [6.01, 1.34, 2.19], [8.97, 9.75, 4.06], [4.75, 6.67, 8.94], [9.84, 0.45, 8.6], [5.61, 8.52, 7.09], [9.02, 0.72, 1.5], [2.76, 6.2, 7.14], [7.95, 8.39, 9.41], [0.09, 4.84, 7.85], [6.98, 8.27, 2.37], [5.98, 4.17, 8.94], [1.9, 7.17, 9.49], [8.12, 0.16, 6.68], [7.67, 7.63, 5.37], [6.58, 5.76, 3.59], [6.85, 2.85, 4.5], [4.83, 6.73, 1.77], [9.78, 5.45, 3.05], [1.24, 2.75, 0.38], [5.59, 4.7, 6.18], [1.43, 0.53, 3.23], [2.59, 3.29, 7.46], [4.65, 3.57, 2.45], [4.28, 1.95, 0.02], [4.22, 6.63, 4.89], [0.41, 8.06, 1.95], [2.33, 6.11, 2.71], [7.33, 5.99, 0.69], [0.82, 0.85, 5.84], [3.15, 0.0, 7.62], [3.36, 1.41, 4.84], [3.36, 4.78, 0.04], [7.15, 1.14, 9.15]], "Si": [[1.04, 6.63, 7.82], [0.44, 4.48, 9.76], [8.5, 8.72, 1.36], [6.29, 0.34, 6.36], [5.74, 2.32, 8.69], [5.52, 9.43, 1.97], [0.6, 0.96, 0.34], [3.79, 7.35, 3.19], [3.57, 1.73, 6.69], [1.21, 9.78, 7.34], [7.31, 8.9, 4.05], [7.53, 1.74, 1.09], [2.9, 3.1, 9.37], [8.7, 4.99, 1.46], [3.71, 0.18, 9.52], [6.43, 3.99, 3.03], [0.19, 2.62, 5.56], [3.86, 5.16, 1.77], [3.6, 3.16, 3.98]]}}, "density": {"method": "It's an input.", "g_per_cm3": 2.53}, "pressure": {"method": "The static pressure at that density, in r²SCAN+rVV10 by our DFT code.", "known_error": "It was within 1.5 GPa of VASP's in 19 films. It depends on the quench, and isn't a prediction of a deposited film's stress.", "gpa": -6.1}, "thermal_conductivity": {"method": "Calculated by the harmonic theory of Allen and Feldman, in r²SCAN+rVV10 without spin, by our plane-wave PAW DFT code. That relaxed the cell's atoms again at its volume, to 0.003 eV/Å, and found its force constants by perturbation theory, at 500 eV and the k-point (¼, ¼, ¼). They were interpolated to 4×4×4 wavevectors, with the long-ranged forces of the Born charges. A mode's diffusivity sums its couplings to the others by the heat flux, and we gave that sum's delta function a Gaussian's standard deviation of 2.1 meV, which is four spacings of the lower half of the modes. The modes have Bose–Einstein statistics, and the structure is frozen at every temperature. Anharmonicity, the long free paths of sound waves, any electrons' heat and a film's interfaces are left out.", "known_error": "It failed its check, and can read far too low. For 17 films of silicon nitride, silicon and carbon at room temperature, it gave a median 0.7 of the measured value, and 0.4 to 1.0 for eight in ten. It told them apart no better than one constant does. Hydrogenated silicon came out at a third of the measured value, and a bulk diamond-like carbon at under a tenth. Three carbon films read 0.8 to 1.5 at room temperature, and 0.4 to 0.9 at 100 K.", "cautions": ["Some of these results are doubtful; see the notes after them."], "at_300_k_w_per_m_k": 1.5, "along_x_y_and_z_at_300_k_w_per_m_k": [1.48, 1.49, 1.53], "by_temperature_w_per_m_k": {"100 K": 0.5, "150 K": 0.85, "200 K": 1.13, "250 K": 1.34, "300 K": 1.5, "400 K": 1.71, "500 K": 1.84, "600 K": 1.92}, "notes_on_the_results": {"cautions": ["In this cell, halving or doubling the Gaussian changes the value at 300 K by 12%.", "In this cell, halving or doubling the Gaussian changes the value at 100 K by 29%."]}}, "dielectric_response": {"method": "Perturbation theory in r²SCAN+rVV10 by our DFT code, on a shifted 2×2×2 mesh, with the ions' part from the harmonic modes at Γ. One soft mode can dominate that part in a cell.", "known_error": "These weren't checked against measurements, and defect levels in a quenched cell's gap can inflate them. In 16 cells the electronic constant was a median 7% above that of a method in VASP, and the static one 11%.", "electronic_dielectric_constant": 8.61, "static_dielectric_constant": 12.7, "mean_born_charges_e": {"B": 1.45, "C": -2.43, "Si": 2.6}}, "run_times": ["r²SCAN+rVV10 relaxation, perturbation theory with a field and Allen–Feldman sums in our DFT code (100 atoms): 434 s on 16 vCPUs (AMD EPYC)."]}